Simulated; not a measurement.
{"material": "amorphous In₃₄Mg₃₀Zn₂₅Ga₁₁ oxide", "nominal_atomic_percent": {"Ga": 4.94, "In": 15.28, "Mg": 13.48, "O": 55.06, "Zn": 11.24}, "how_its_cells_were_made": "The learned potential PET-MAD-S 1.6 cooled 6 melts of about 99 atoms (starting temperature 3000 to 3300 K) at 68 to 220 K/ps, with its pressure corrected to DFT's, to 45% of their starting temperature, and then to 300 K in a few ps. VASP, in r²SCAN+rVV10 without spin, then relaxed each glass's atoms and volume at 0 K. Springs kept the hot anions from pairing. So fast a quench leaves more disorder than a real glass has, and the composition may really crystallise or unmix.", "cell": "Number 4 of 6. One cell's values scatter about the glass's.", "atoms_in_the_cell": {"Ga": 5, "In": 15, "Mg": 13, "O": 54, "Zn": 11}, "structure": {"method": "A learned potential's quench, last relaxed in r²SCAN+rVV10 by our DFT code.", "cubic_cell_side_angstrom": 10.667, "positions_angstrom": {"Ga": [[4.89, 8.65, 2.04], [8.8, 9.46, 3.01], [6.23, 0.89, 3.01], [10.59, 10.4, 0.96], [1.17, 5.8, 2.89]], "In": [[9.15, 4.69, 9.78], [4.17, 8.22, 9.46], [6.61, 6.51, 10.19], [7.68, 5.22, 6.54], [7.06, 6.62, 3.63], [1.7, 2.49, 10.48], [7.73, 9.74, 9.74], [7.33, 9.47, 5.84], [10.4, 4.84, 5.28], [5.05, 0.92, 0.11], [0.54, 10.53, 4.74], [7.18, 2.34, 8.18], [1.57, 5.26, 9.19], [8.54, 1.77, 0.6], [5.17, 2.73, 5.36]], "Mg": [[3.01, 0.49, 2.58], [2.22, 2.86, 4.84], [6.48, 4.0, 0.94], [3.06, 7.88, 4.01], [0.97, 7.87, 9.16], [2.32, 8.31, 6.76], [0.08, 2.61, 7.49], [2.64, 5.35, 6.4], [8.99, 7.25, 8.31], [3.63, 5.76, 0.7], [0.21, 2.47, 2.64], [3.37, 2.37, 7.92], [1.81, 8.13, 1.21]], "O": [[2.54, 7.16, 10.31], [5.16, 7.6, 3.52], [2.21, 4.39, 0.35], [6.02, 3.89, 7.01], [5.67, 9.87, 9.56], [8.23, 7.85, 10.2], [6.41, 2.01, 1.42], [8.7, 0.84, 9.13], [7.44, 10.39, 3.86], [0.52, 9.18, 7.69], [7.75, 5.68, 8.57], [0.93, 6.58, 4.63], [8.27, 7.81, 2.52], [7.64, 3.18, 10.03], [6.92, 0.86, 6.7], [1.77, 6.69, 7.7], [5.21, 4.89, 10.44], [5.65, 10.25, 1.69], [8.04, 5.39, 0.81], [6.91, 2.3, 4.32], [9.42, 9.22, 4.96], [3.53, 1.68, 6.15], [10.61, 9.91, 2.74], [6.96, 7.15, 5.69], [6.11, 4.87, 2.84], [0.15, 1.56, 0.84], [2.28, 9.46, 5.12], [3.72, 4.17, 4.87], [4.54, 1.03, 3.77], [9.0, 2.7, 2.38], [5.07, 1.73, 8.8], [1.68, 1.61, 8.56], [5.25, 9.46, 6.2], [0.13, 3.61, 9.25], [10.14, 1.04, 6.16], [8.44, 5.07, 4.49], [9.6, 6.28, 6.66], [0.8, 4.11, 3.47], [3.19, 4.29, 8.07], [8.8, 3.3, 6.91], [0.96, 9.43, 10.52], [8.25, 9.04, 7.7], [1.16, 3.76, 6.27], [2.95, 6.26, 2.56], [5.05, 7.5, 0.61], [8.7, 10.34, 1.01], [3.08, 9.13, 2.35], [3.27, 9.52, 8.15], [3.52, 6.98, 5.69], [0.37, 6.94, 1.74], [3.12, 1.23, 0.76], [10.38, 6.44, 9.6], [5.28, 6.88, 8.36], [1.54, 1.4, 3.67]], "Zn": [[5.18, 7.44, 6.43], [3.89, 10.59, 5.32], [5.16, 10.63, 7.77], [9.67, 10.4, 7.59], [8.34, 1.79, 5.6], [1.66, 10.42, 8.77], [4.96, 4.86, 8.48], [7.74, 3.73, 3.3], [4.38, 5.46, 3.63], [10.24, 7.64, 5.51], [9.29, 6.97, 1.02]]}}, "density": {"method": "The volume that VASP's r²SCAN+rVV10 gave after the learned potential's quench.", "known_error": "It was 4% from the measured density (root mean square) in 45 oxide glasses and dense films.", "g_per_cm3": 5.43}, "thermal_conductivity": {"method": "Calculated by the harmonic theory of Allen and Feldman, in r²SCAN+rVV10 without spin, by our plane-wave PAW DFT code. That relaxed the cell's atoms again at its volume, to 0.003 eV/Å, and found its force constants by perturbation theory, at 500 eV and Γ. They were interpolated to 4×4×4 wavevectors, with the long-ranged forces of the Born charges. A mode's diffusivity sums its couplings to the others by the heat flux, and we gave that sum's delta function a Gaussian's standard deviation of 1.1 meV, which is four spacings of the lower half of the modes. The modes have Bose–Einstein statistics, and the structure is frozen at every temperature. Anharmonicity, the long free paths of sound waves, any electrons' heat and a film's interfaces are left out.", "known_error": "It usually reads low, and it failed its check on films. For about 55 bulk oxide glasses at room temperature, it gave a median 0.8 of the measured value, and 0.65 to 1.1 for eight in ten. About a quarter of those were measured as diffusivities, which we multiplied by our own heat capacities. For 19 oxide and nitride films the median was 0.8 too, but that range was 0.5 to 1.6, and it predicted the changes between one laboratory's films no better than assuming none. In–Zn and In–Ga–Zn oxides read 0.45 to 0.75, and no oxide of Hf or Zr could be checked. Other temperatures are nearly unchecked, and the cold values can be much lower still, as Si₃N₄'s was at 100 K.", "at_300_k_w_per_m_k": 0.809, "along_x_y_and_z_at_300_k_w_per_m_k": [0.814, 0.831, 0.781], "by_temperature_w_per_m_k": {"100 K": 0.43, "150 K": 0.582, "200 K": 0.688, "250 K": 0.76, "300 K": 0.809, "400 K": 0.867, "500 K": 0.899, "600 K": 0.917}}, "dielectric_response": {"method": "Perturbation theory in r²SCAN+rVV10 by our DFT code, on a shifted 2×2×2 mesh, with the ions' part from the harmonic modes at Γ. One soft mode can dominate that part in a cell.", "known_error": "These weren't themselves checked against measurements. In 356 oxide cells both constants were a median 2% above those of a method in VASP, whose static constant erred by about 25% against measured oxides. That one was 1.6 to 1.8 times too high for five of nine films with much La or Zr, and only 0.4 to 0.6 of the four highest measured constants, those of Nb₂O₅, SrTa₂O₆, LaLuO₃ and a bismuth borate.", "electronic_dielectric_constant": 3.92, "static_dielectric_constant": 12.7, "mean_born_charges_e": {"Ga": 2.85, "In": 3.09, "Mg": 2.05, "O": -2.04, "Zn": 2.07}}, "notes_on_the_results": {"remarks": ["2 of the 6 melts showed Bragg peaks at first, and ended amorphous only when cooled again, faster."]}, "run_times": ["r²SCAN+rVV10 relaxation, perturbation theory with a field and Allen–Feldman sums in our DFT code (98 atoms): 536 s on 16 vCPUs (AMD EPYC)."]}